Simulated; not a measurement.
{"formula": "C6H16I2N2Pt", "space_group": "C2/c", "property": "refractive index and optical absorption", "method": {"name": "r²SCAN+rVV10 by independent particles, moved to HSE06's gap, without excitons, local fields, phonons or spin–orbit coupling", "program": "dft", "known_error": "In our tests on three crystals of molecules or rare-gas atoms the refractive index was 6 to 9% too high, partly because their relaxed cells are denser than the measured ones."}, "notes": ["If p, d or f levels of Pt and I form a band edge, spin–orbit coupling mixes them, which can brighten a weak or forbidden transition, though not one that parity forbids, and can shrink the spread between polarisations.", "The onsets rest on HSE06's gap, which is too narrow in such crystals, and leave out excitons, which lower a real edge and so take back much of that error, or reverse it. In our two tests, that gap lay 0.3 and 0.4 eV above the measured edge of absorption.", "Coordinates of k are in the reciprocal axes of the conventional cell.", "The remaining notes are on the crystal's structure and ground state.", "In a crystal of molecules, the gap in r²SCAN+rVV10 was typically 35 to 45% narrower than by G₀W₀ in our tests.", "With spin–orbit coupling a gap in r²SCAN+rVV10 is usually too narrow, so it needn't be nearer the real one than the gap without."], "caution": "Some of these results are doubtful; see the notes after them.", "values": {"refractive_index_at_long_wavelengths": 1.86, "electronic_permittivity": 3.47, "refractive_index_at_589_nm": 1.92, "refractive_index_at_589_nm_by_polarisation": {"at 29° from c": 1.79, "at 46° from a": 1.95, "along b": 2.01}, "birefringence_at_long_wavelengths": 0.179, "birefringence_at_589_nm": 0.219, "abbe_number": 21, "onset_of_direct_absorption_at_1_per_μm_eV": 3.54, "onset_above_band_gap_eV": 0.03, "onset_of_direct_absorption_at_10_per_μm_eV": 3.88, "direct_absorption_at_589_nm_per_μm": 0, "efficiency_of_an_ideal_solar_cell_0.5_μm_thick_by_direct_absorption_percent": 1.1}, "structure": {"cell": {"a": 7.873, "b": 14.742, "c": 10.361, "beta": 107.13}, "sites": [["N", "8f", 0.1692, 0.0877, 0.3488], ["H", "8f", 0.0197, 0.173, 0.1071], ["H", "8f", 0.1043, 0.467, 0.6876], ["H", "8f", 0.0948, 0.347, 0.6599], ["H", "8f", 0.1459, 0.2311, 0.34], ["H", "8f", 0.1325, 0.0675, 0.5412], ["H", "8f", 0.1696, 0.4802, 0.4798], ["H", "8f", 0.1851, 0.3609, 0.4608], ["H", "8f", 0.2273, 0.3927, 0.8167], ["Pt", "4e", 0, 0.9814, 0.25], ["C", "8f", 0.0586, 0.1716, 0.3216], ["C", "8f", 0.1794, 0.4039, 0.708], ["C", "8f", 0.241, 0.0777, 0.4972], ["I", "8f", 0.2188, 0.1456, 0.874]], "relaxed_in": "r²SCAN+rVV10", "starting_structure": "a measured one from the Crystallography Open Database"}, "ground_state": {"method": "r²SCAN+rVV10", "program": "dft", "energy_above_hull_meV_per_atom": 143, "magnetic_order": "none"}, "notes_on_the_results": {"notes": ["Every transition is moved up by 0.85 eV, which makes the least direct gap 3.52 eV, as in HSE06. That is also its band gap, to within 0.02 eV.", "The transition across r²SCAN+rVV10's least direct gap, at a point near k = (0.34, 0, −0.42), is weak: its Kane energy 2|p|²/m is 0.10 eV, as a mean over polarisations. The first transition at that point whose mean Kane energy is 1 eV or more lies 1.63 eV higher.", "Some polarisation reaches 1 per μm at 3.52 eV, and at 3.85 eV all of them do, a spread of 0.33 eV. The first polarisation lies at 52° from c and the last at 32° from c, 84° apart.", "Up to 11 eV, the mean ε₂, smoothed by 0.1 eV, has 5 peaks, of which the lowest in energy and the most prominent are 1.3 at 4.0 eV, 3.8 at 5.4 eV, 3.3 at 6.1 eV and 3.5 at 7.9 eV.", "Spin–orbit coupling, which is left out, narrows the least direct gap by 0.10 eV, and may move the onsets by as much."]}, "run_times": {"this_property": ["HSE06 single point with band energies (54 atoms, 18 k-points, bands at 6 k-points): 57 s on 32 vCPUs (Intel Xeon).", "r²SCAN+rVV10 single point with independent-particle optics (54 atoms, 40 k-points, 20-point k-mesh for the optics, 248 bands, k·p interpolation between the k-points): 83 s on 16 vCPUs (Intel Xeon).", "r²SCAN+rVV10 single point with independent-particle optics (54 atoms, 40 k-points, 1 k-point for the optics, 87 empty bands): 17 s on 16 vCPUs (AMD EPYC).", "Together these used 57 vCPU-minutes."]}}